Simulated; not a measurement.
{"formula": "Cr2Rh8Zn", "space_group": "C2/m", "property": "Bader charges", "method": {"name": "r²SCAN, with Bader's analysis of the density", "program": "our DFT code", "known_error": "In our tests on over 100 crystals, our DFT code's and VASP's mean charges of an element differed by 0.01 e in the median, and by about 0.3 e at most, in perchlorates, where our DFT code's match a calculation with all the electrons."}, "notes": ["Sites are numbered by element in the order of the structure's list, and are given only where an element's atoms differ by 0.05 e or more.", "A Bader charge is not an oxidation state: in a salt it's usually smaller, and in an alloy it also counts how the atoms share the space.", "Our own script averages the atoms' charges, and gives any maximum of the density on a bond between two like atoms of a non-metal or metalloid to those atoms.", "Electrons between the atoms, as in an electride, count as an atom's unless the density has a maximum there.", "The remaining notes are on the crystal's structure and ground state.", "r²SCAN puts the magnetic metals Cr, Fe and Co too low in energy beside many of their compounds, so one that has been made can seem unstable, most of all where that element is among its competing phases.", "r²SCAN can give a metal moments that are too large, or that the real one lacks, and can choose the wrong order."], "values": {"mean_charges_e": {"Cr": 0.93, "Rh": -0.29, "Zn": 0.48}, "charges_of_unlike_sites_e": {"Rh1": -0.32, "Rh2": -0.29, "Rh3": -0.35, "Rh4": -0.2}, "mean_basin_volumes_Å3": {"Cr": 9.8, "Rh": 14.9, "Zn": 10.6}}, "structure": {"cell": {"a": 13.611, "b": 3.788, "c": 6.013, "beta": 105.4}, "sites": [["Cr", "4i", 0.2691, 0, 0.3577], ["Rh", "4i", 0.0946, 0, 0.4602], ["Rh", "4i", 0.1821, 0, 0.9075], ["Rh", "4i", 0.3601, 0, 0.8104], ["Rh", "4i", 0.4545, 0, 0.2749], ["Zn", "2a", 0, 0, 0]], "relaxed_in": "r²SCAN", "starting_structure": "a calculated one from the Alexandria database"}, "ground_state": {"method": "r²SCAN", "program": "our DFT code", "energy_above_hull_meV_per_atom": 61, "magnetic_order": "antiferromagnetic"}, "run_times": {"this_property": ["Our DFT code, r²SCAN single point with Bader charges (11 atoms, 588 k-points, spin-polarised): 2.3 min on 16 vCPUs (Intel Xeon)."]}}